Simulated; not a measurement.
{"formula": "Sn2AsSe", "space_group": "I4_1/amd", "property": "Bader charges", "method": {"name": "r²SCAN+rVV10, with Bader's analysis of the density", "program": "our DFT code", "known_error": "In our tests on over 100 crystals, our DFT code's and VASP's mean charges of an element differed by 0.01 e in the median, and by about 0.3 e at most, in perchlorates, where our DFT code's match a calculation with all the electrons."}, "notes": ["A Bader charge is not an oxidation state: in a salt it's usually smaller, and in an alloy it also counts how the atoms share the space.", "Our own script averages the atoms' charges, and gives any maximum of the density on a bond between two like atoms of a non-metal or metalloid to those atoms.", "Electrons between the atoms, as in an electride, count as an atom's unless the density has a maximum there.", "The values leave out spin–orbit coupling."], "values": {"mean_charges_e": {"Sn": 0.82, "As": -0.76, "Se": -0.88}, "mean_basin_volumes_Å3": {"Sn": 22.5, "As": 26.5, "Se": 28.5}}, "structure": {"origin_choice": 2, "cell": {"a": 5.792, "c": 11.935}, "sites": [["Sn", "8e", 0, 0.25, 0.1142], ["As", "4a", 0, 0.75, 0.125], ["Se", "4b", 0, 0.25, 0.375]], "relaxed_in": "r²SCAN+rVV10", "starting_structure": "a calculated one from the Alexandria database"}, "ground_state": {"method": "r²SCAN+rVV10", "program": "our DFT code", "energy_above_hull_meV_per_atom": 49, "magnetic_order": "none"}, "run_times": {"this_property": ["Our DFT code, r²SCAN+rVV10 single point with Bader charges (8 atoms, 432 k-points): 22 s on 4 vCPUs (AMD EPYC)."]}}